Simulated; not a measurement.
{"formula": "TlHgPF6", "space_group": "Cm", "property": "refractive index and optical absorption", "method": {"name": "r²SCAN with spin–orbit coupling, by independent particles, with the shift that would give HSE06's gap without the coupling, and without excitons, local fields or phonons", "program": "dft", "known_error": "In our tests it missed 15 measured gaps of compounds of Tl, Pb or Bi by 0.4 eV on average, mostly too low, and eight refractive indices were 4% too high."}, "notes": ["Each transition is smeared by 0.1 eV, which limits how well an onset is placed.", "In our tests on five halides of Tl or Pb, HSE06's gap with the coupling was 0.4 to 1.0 eV narrower than the measured one.", "The remaining notes are on the crystal's structure and ground state.", "Without spin–orbit coupling, the gap in r²SCAN+rVV10 of a halide of Tl or Pb is typically about 10% too narrow.", "With spin–orbit coupling a gap in r²SCAN+rVV10 is usually too narrow, so it needn't be nearer the real one than the gap without."], "caution": "Some of these results are doubtful; see the notes after them.", "structure": {"cell": {"a": 9.701, "b": 5.384, "c": 5.553, "beta": 91.54}, "sites": [["Tl", "2a", 0, 0, 0], ["Hg", "2a", 0.3273, 0, 0.1698], ["P", "2a", 0.6685, 0, 0.5912], ["F", "2a", 0.608, 0, 0.8621], ["F", "2a", 0.7268, 0, 0.3221], ["F", "4b", 0.0586, 0.2859, 0.5149], ["F", "4b", 0.2784, 0.2884, 0.6717]], "relaxed_in": "r²SCAN+rVV10", "starting_structure": "a calculated one from the Alexandria database"}, "values": {"refractive_index_at_long_wavelengths": 1.89, "electronic_permittivity": 3.59, "refractive_index_at_589_nm": 2.0, "refractive_index_at_589_nm_by_polarisation": {"along c": 1.76, "along b": 2.05, "along a": 2.17}, "birefringence_at_long_wavelengths": 0.29, "birefringence_at_589_nm": 0.411, "abbe_number": null, "onset_of_direct_absorption_at_1_per_μm_eV": 3.36, "onset_above_band_gap_eV": 0.89, "onset_of_direct_absorption_at_10_per_μm_eV": 3.41, "direct_absorption_at_589_nm_per_μm": 0, "efficiency_of_an_ideal_solar_cell_0.5_μm_thick_by_direct_absorption_percent": 1.3}, "ground_state": {"method": "r²SCAN+rVV10", "program": "dft", "energy_above_hull_meV_per_atom": 63, "magnetic_order": "none"}, "notes_on_the_results": {"notes": ["Every transition is moved up by 0.29 eV, which without the coupling would make the least direct gap 3.95 eV, as in HSE06. The coupling narrows r²SCAN's least direct gap by 0.58 eV, to 3.08 eV, which the shift makes 3.36 eV. It narrows r²SCAN's band gap by 0.39 eV, and the same change turns the 2.86 eV in HSE06 into 2.48 eV.", "Some polarisation reaches 1 per μm at 3.36 eV, and at 3.66 eV all of them do, a spread of 0.29 eV. The first polarisation lies along a and the last along c, 88° apart.", "Up to 10 eV, the mean ε₂, smoothed by 0.1 eV, has peaks of 4.7 at 4.1 eV and 3.2 at 7.2 eV.", "The mean index rises by 0.1004 from 656 to 486 nm, for an Abbe number of 10.0, which doesn't count, since with phonons the crystal would absorb some of that light across its indirect gap.", "Sunlight (AM1.5G) offers 6.5 mA/cm² above the band gap of 2.48 eV, of which a film 500 nm thick on a mirror, with no reflection at its front, absorbs 0.7 by direct transitions. With only the radiative loss of a perfect absorber with that gap, a film's efficiency would be 1.3%. With so indirect a gap a real film also absorbs with a phonon's help, as silicon does, and could be far more efficient.", "Without the coupling, by the same functional and shift, absorption would reach 1 per μm at 3.95 eV, which is 1.09 eV above its band gap of 2.86 eV; the index at 589 nm would be 1.95; the Abbe number would be 13.2; a film's efficiency would be 0.0%.", "The remaining notes are on the crystal's structure and ground state.", "The crystal's relaxation began in space group P1 with 9 atoms in the primitive cell, and ended within 0.03 Å of the higher symmetry of space group Cm.", "The crystal's strongest bonds, judged by their lengths, formed layers before its relaxation, and now form a three-dimensional network."]}, "run_times": {"this_property": ["r²SCAN single point (9 atoms, 64 k-points): 14 s on 4 vCPUs (Intel Xeon).", "r²SCAN single point (9 atoms, 7×7×7 k-mesh): 16 s on 16 vCPUs (Intel Xeon).", "r²SCAN single point with band energies (9 atoms, 64 k-points, bands at 259 k-points): 19 s on 16 vCPUs (Intel Xeon).", "r²SCAN single point with band energies, 2 runs (9 atoms, 64 k-points): 22 s (bands at 37 k-points) and 25 s (bands at 15 k-points) on 4 vCPUs (Intel Xeon).", "HSE06 single point with band energies (9 atoms, 64 k-points, bands at 3 k-points): 23 s on 16 vCPUs (Intel Xeon).", "r²SCAN+SOC single point with band energies (9 atoms, 64 k-points, with a search for the band edges over many further k-points): 14 s on 16 vCPUs (Intel Xeon).", "r²SCAN+SOC single point with independent-particle optics (9 atoms, 90 k-points, 2,430-point k-mesh for the optics, 142 bands): 13 min on 16 vCPUs (Intel Xeon).", "r²SCAN single point with independent-particle optics (9 atoms, 90 k-points, 2,430-point k-mesh for the optics, 71 bands): 60 s on 16 vCPUs (AMD EPYC).", "r²SCAN single point with independent-particle optics (9 atoms, 120 k-points, 60-point k-mesh for the optics, 71 bands, k·p interpolation between the k-points): 78 s on 4 vCPUs (Intel Xeon).", "Together these used 4.1 vCPU-hours."]}}